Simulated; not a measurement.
{"subject": "Diffusion of one Zr adatom at a close-packed step of Ag(100)", "series": ["Adatoms at a close-packed step of Ag(100), in which the adatom changes", "Zr adatoms at a close-packed step of metals' fcc (100) faces, in which the substrate's metal changes"], "substrate": "The cell has Ag₈₀ and one adatom, in 11.53 × 13.21 Å at 84°, and is 24.0 Å high. It was cut from the fcc crystal (a = 4.077 Å in r²SCAN+rVV10), with close-packed rows along x, and its lowest 40 atoms are held. The slab is the vicinal (9 1 1) face, whose straight steps have no kinks and lie only four or five rows apart. The clean slab was relaxed in each semilocal method, also from one random shake, which found nothing lower by over 0.02 eV. No other reconstruction was tried, whatever the real face does.", "method": {"r²SCAN+rVV10": "Plane-wave PAW in the DFT code, with a cutoff of 450 eV (the middle of a smooth one), 3 × 3 k-points centred on Γ, Gaussian smearing of 0.15 eV extrapolated to zero, and a dipole correction. Spin is collinear, with a free moment. Each site and saddle is converged to 0.03 eV/Å on DFT's own forces, and each saddle's DFT curvature along its path is negative or nearly zero, unless a doubt says otherwise. Forces had an SCF tolerance of 1e-6 eV an atom, which is looser than the default. Each energy had the default, and the program's search for lower electronic states.", "PBEsol": "Converged in the same way at its own lattice constant (-0.6%), with a cutoff of 420 eV. r²SCAN+rVV10's points didn't give its barriers, so it had a search of its own, from those paths.", "RPBE": "Converged in the same way at its own lattice constant (+3.3%), with a cutoff of 420 eV. r²SCAN+rVV10's points didn't give its barriers, so it had a search of its own, from those paths.", "search": "The learned potential PET-MAD-S v1.6.0 and then PET-OMat-S v1.0.0, corrected to this case's 32 r²SCAN+rVV10 points, proposed the structures. From 19 unlike places it found 4 sites and traced 6 paths between sites, and 1 exchange with one surface atom, of which DFT followed the lowest if it came within about 0.6 eV of the hops. Every energy here is DFT's, but which sites a saddle joins, and the stability of each point in other directions, rest on that corrected potential.", "left_out": "The energies have no zero-point or thermal part, and no spin–orbit coupling. The cell is neutral, and the surface has no defects but those named."}, "known_errors": ["Against 5 measured barriers along steps, r²SCAN+rVV10's median error is 35% (0.27 eV), and against 10 measured Ehrlich–Schwoebel barriers it is 0.15 eV (120% of their mean size), with 0.68 eV the worst. PBEsol's are 39% and 136%, and RPBE's 30% and 98%. Always guessing the median measured value would err by 18% and 0.05 eV (44%), so both miss our marks. It was noticed afterwards that one measured descent probably counts from a trap at the step's brink. Counted so, r²SCAN+rVV10's median error falls to 0.10 eV (85%), which still misses. Real steps have kinks, at which descent can be easier. On flat faces, mostly of metals, r²SCAN+rVV10's barriers have a median error of 26% against 87 measurements, which misses our mark of 20%.", "Against 26 measured adsorption energies of metal atoms, nearly all on metals, r²SCAN+rVV10's median error is 26% (0.53 eV; always guessing the measured median gives 15%), and it binds too strongly in 21. That misses our mark of 10%.", "A harder search from other starts, begun on another potential, was made for 7 random cases of this sort (1 slower one had not ended, and may do worse). It changed none of 27 barriers by over 0.03 eV, and 1 more had a value in only one of the searches. Rearranged structures are only met by chance, and it met one over 0.1 eV below the usual search's lowest in none of those cases.", "In 4 random cases at steps, one more layer with a finer k-mesh and more vacuum changed barriers by a mean of 0.02 eV (4% of their mean size) and at most 0.05 eV, and adsorption energies by a mean of 0.01 eV (1% or less of their mean size) and at most 0.01 eV. It changed one case's Ehrlich–Schwoebel barriers by more, from +0.09 to -0.06 eV by a hop, and from -0.07 to -0.16 by exchange. Wider terraces weren't tried. "], "meanings": "An adsorption energy is from the clean slab and the free atom, and is negative where the atom binds. The terrace's hop runs along the step, between the first and second rows behind the edge's own. A barrier for descending counts from the lowest site at the brink, or from the terrace's if the brink has none. An Ehrlich–Schwoebel barrier is the descent's saddle less that of the terrace's hop. In an exchange the adatom takes the place of an atom of the edge, and pushes it out to the step's foot. Exchange on the terrace and along the foot isn't covered, though on some (100) faces it is the terrace's easier move.", "doubts": ["Some of these results are doubtful; see the notes after them."], "energies_eV": {"barrier for hopping on the terrace": {"r²SCAN+rVV10": 0.568}, "barrier for hopping along the step's foot": {"r²SCAN+rVV10": 0.316, "PBEsol": 0.449, "RPBE": 0.328}, "barrier for descending by a hop": {"r²SCAN+rVV10": 1.07, "PBEsol": 1.321, "RPBE": 1.023}, "Ehrlich–Schwoebel barrier, by a hop": {"r²SCAN+rVV10": 0.635}, "barrier for descending by exchange": {"r²SCAN+rVV10": 0.209, "PBEsol": 0.196, "RPBE": 0.097}, "Ehrlich–Schwoebel barrier, by exchange": {"r²SCAN+rVV10": -0.226}, "energy at the step's foot, from the terrace": {"r²SCAN+rVV10": -0.63, "PBEsol": -0.713, "RPBE": -0.536}, "adsorption energy at the step's foot": {"r²SCAN+rVV10": -3.917, "PBEsol": -4.842, "RPBE": -3.355}, "adsorption energy in the rearranged structure": {"r²SCAN+rVV10": -4.363}}, "not_found": ["PBEsol has no barrier for hopping on the terrace, as it didn't converge on a saddle at the top of the path.", "RPBE has no barrier for hopping on the terrace, as it didn't converge on a saddle at the top of the path."], "agreement_between_methods": ["The barrier for hopping along the step's foot spans 0.133 eV among these 3 methods, or 37% of their mean size.", "The adsorption energy at the step's foot spans 1.487 eV among these 3 methods, or 37% of their mean size.", "Of descent by a hop and descent by exchange, descent by exchange is lower in r²SCAN+rVV10, PBEsol and RPBE.", "They agree on the sign of each energy that more than one of them gives."], "rates_per_second": {"about": "At 25, 100, 250 and 400 °C, for crossing one copy of that saddle from the site that its barrier counts from, by transition-state theory with no tunnelling or recrossing. Every method takes r²SCAN+rVV10's prefactors, which treat the adatom alone, on a held slab, as a quantum harmonic oscillator. The prefactors haven't been checked against measurements, and an error of 0.1 eV in a barrier changes a rate 49-fold at 25 °C and 5.6-fold at 400 °C.", "hopping on the terrace": {"prefactor": "2.9e12, 2.9e12, 2.9e12, 2.9e12 (from vibrations of 3.0, 3.1 and 3.8 THz at the site, and 3.0 and 4.1 THz across the saddle)", "r²SCAN+rVV10": "7.2e2, 6.1e4, 9.6e6, 1.6e8"}, "hopping along the step's foot": {"prefactor": "2.3e12, 2.3e12, 2.3e12, 2.3e12 (from vibrations of 2.5, 3.2 and 3.8 THz at the site, and 3.2 and 4.2 THz across the saddle)", "r²SCAN+rVV10": "1.0e7, 1.2e8, 2.1e9, 9.9e9", "PBEsol": "5.9e4, 2.0e6, 1.1e8, 1.0e9", "RPBE": "6.6e6, 8.5e7, 1.6e9, 8.0e9", "fastest_over_slowest": "1.8e2, 63, 19, 9.9"}, "descending by a hop": {"prefactor": "4.2e12, 4.1e12, 4.1e12, 4.1e12 (from vibrations of 3.0, 3.0 and 3.8 THz at the site, and 2.3 and 3.5 THz across the saddle)", "r²SCAN+rVV10": "3.4e-6, 1.5e-2, 2.0e2, 4.0e4", "PBEsol": "1.9e-10, 5.9e-6, 7.7e-1, 5.3e2", "RPBE": "2.1e-5, 6.3e-2, 5.7e2, 9.0e4", "fastest_over_slowest": "1.1e5, 1.1e4, 7.4e2, 1.7e2"}, "descending by exchange": {"prefactor": "2.9e12, 2.9e12, 2.9e12, 2.9e12 (assumed to be that for hopping on the terrace, so these rates may be tenfold off or more)", "note": "The barrier is under 3 kT from 250 °C in RPBE. The motion is then no longer by separate hops, and the rate is only a scale.", "r²SCAN+rVV10": "8.4e8, 4.3e9, 2.8e10, 7.8e10", "PBEsol": "1.4e9, 6.4e9, 3.7e10, 9.7e10", "RPBE": "6.6e10, 1.4e11, 3.3e11, 5.4e11", "fastest_over_slowest": "78, 33, 12, 6.9"}}, "sites_and_saddles_in_r²SCAN+rVV10": {"terrace site": {"nearest_neighbours_A": "2 Ag at 2.78, 2 Ag at 2.79", "distance_beyond_the_edge's_row_A": -4.28, "height_over_the_edge's_row_A": 1.88, "most_displaced_atom_of_the_slab": "Ag, by 0.10 Å", "adatom's_Bader_charge_e": 1.05, "adatom's_Hirshfeld_moment_muB": 1.66, "cell's_moment_muB": 2.06, "change_in_the_work_function_eV": -0.44, "atoms_around_the_adatom_A": "Zr 0.00 0.00 0.00; Ag -1.51 -1.19 -2.00; Ag 1.52 -1.19 -2.00; Ag 1.51 1.76 -1.55; Ag -1.51 1.76 -1.55; Ag 0.00 0.61 -3.74"}, "saddle on the terrace": {"energy_over_the_terrace_site_eV": 0.568, "nearest_neighbours_A": "1 Ag at 2.65, 1 Ag at 2.67", "distance_beyond_the_edge's_row_A": -4.29, "height_over_the_edge's_row_A": 2.02, "most_displaced_atom_of_the_slab": "Ag, by 0.25 Å", "adatom's_Bader_charge_e": 0.93, "adatom's_Hirshfeld_moment_muB": 1.85, "cell's_moment_muB": 2.26, "change_in_the_work_function_eV": -0.5, "adatom's_rough_share_of_the_motion_along_the_path": 0.94, "atoms_around_the_adatom_A": "Zr 0.00 0.00 0.00; Ag 0.00 -1.26 -2.33; Ag 0.00 1.95 -1.82; Ag -2.80 -1.09 -2.05; Ag 2.81 1.68 -1.63; Ag 2.82 -1.10 -2.06; Ag -2.82 1.70 -1.63"}, "site at the brink": {"energy_over_the_terrace_site_eV": 0.133, "nearest_neighbours_A": "2 Ag at 2.78, 2 Ag at 2.81", "distance_beyond_the_edge's_row_A": -1.42, "height_over_the_edge's_row_A": 1.86, "most_displaced_atom_of_the_slab": "Ag, by 0.11 Å", "adatom's_Bader_charge_e": 1.02, "adatom's_Hirshfeld_moment_muB": 1.78, "cell's_moment_muB": 2.42, "change_in_the_work_function_eV": -0.48, "atoms_around_the_adatom_A": "Zr 0.00 0.00 0.00; Ag -1.51 -1.21 -2.00; Ag 1.52 -1.21 -1.99; Ag 1.49 1.77 -1.60; Ag -1.49 1.77 -1.60; Ag 0.00 0.62 -3.73"}, "saddle of the descent by a hop": {"energy_over_the_terrace_site_eV": 1.203, "nearest_neighbours_A": "1 Ag at 2.71, 1 Ag at 2.72", "distance_beyond_the_edge's_row_A": 0.68, "height_over_the_edge's_row_A": 2.08, "most_displaced_atom_of_the_slab": "Ag, by 0.10 Å", "adatom's_Bader_charge_e": 0.76, "adatom's_Hirshfeld_moment_muB": 2.33, "cell's_moment_muB": 2.87, "change_in_the_work_function_eV": -0.65, "adatom's_rough_share_of_the_motion_along_the_path": 0.94, "atoms_around_the_adatom_A": "Zr 0.00 0.00 0.00; Ag -1.52 -0.36 -2.22; Ag 1.52 -0.36 -2.22; Ag 0.00 1.51 -3.72; Ag -1.44 -3.16 -2.51; Ag 1.44 -3.16 -2.51"}, "saddle of the descent by exchange": {"energy_over_the_terrace_site_eV": 0.342, "nearest_neighbours_A": "1 Ag at 2.68, 1 Ag at 2.72, 1 Ag at 2.80, 1 Ag at 2.87", "distance_beyond_the_edge's_row_A": -1.18, "height_over_the_edge's_row_A": 1.42, "most_displaced_atom_of_the_slab": "Ag, by 1.02 Å, with its neighbours 1 Ag at 2.69, 1 Ag at 2.71, 1 Zr at 2.72, 1 Ag at 2.87 Å", "adatom's_Bader_charge_e": 1.15, "adatom's_Hirshfeld_moment_muB": 1.48, "cell's_moment_muB": 2.12, "change_in_the_work_function_eV": -0.32, "adatom's_rough_share_of_the_motion_along_the_path": 0.36, "atoms_around_the_adatom_A": "Zr 0.00 0.00 0.00; Ag -1.13 -1.77 -1.66; Ag -1.04 2.35 -0.89; Ag 2.02 1.53 -1.19; Ag 1.92 -1.45 -1.56; Ag 0.41 0.32 -3.20; Ag -2.37 0.32 -3.30; Ag -3.75 1.45 -1.18"}, "site at the step's foot": {"energy_over_the_terrace_site_eV": -0.63, "nearest_neighbours_A": "1 Ag at 2.79, 1 Ag at 2.80, 1 Ag at 2.86, 2 Ag at 2.88", "distance_beyond_the_edge's_row_A": 2.87, "height_over_the_edge's_row_A": -0.01, "most_displaced_atom_of_the_slab": "Ag, by 0.10 Å", "adatom's_Bader_charge_e": 1.15, "adatom's_Hirshfeld_moment_muB": 1.42, "cell's_moment_muB": 1.9, "change_in_the_work_function_eV": -0.29, "atoms_around_the_adatom_A": "Zr 0.00 0.00 0.00; Ag 1.48 -1.03 -2.13; Ag -1.53 -1.02 -2.12; Ag 1.44 1.83 -1.66; Ag -0.03 -2.85 -0.40; Ag -1.49 1.84 -1.64; Ag -0.03 0.70 -3.89; Ag 2.83 -2.79 -0.40; Ag -2.89 -2.79 -0.41"}, "saddle along the step's foot": {"energy_over_the_terrace_site_eV": -0.314, "nearest_neighbours_A": "1 Ag at 2.67, 1 Ag at 2.79, 2 Ag at 2.98", "distance_beyond_the_edge's_row_A": 2.67, "height_over_the_edge's_row_A": 0.17, "most_displaced_atom_of_the_slab": "Ag, by 0.33 Å", "adatom's_Bader_charge_e": 1.08, "adatom's_Hirshfeld_moment_muB": 1.58, "cell's_moment_muB": 2.09, "change_in_the_work_function_eV": -0.29, "adatom's_rough_share_of_the_motion_along_the_path": 0.89, "atoms_around_the_adatom_A": "Zr 0.00 0.00 0.00; Ag -0.01 -0.87 -2.53; Ag -0.01 2.08 -1.85; Ag 1.40 -2.57 -0.53; Ag -1.43 -2.56 -0.53; Ag 2.82 -0.73 -2.11; Ag -2.85 -0.72 -2.11; Ag 2.83 2.05 -1.76; Ag -2.84 2.06 -1.76"}, "rearranged structure": {"energy_over_the_terrace_site_eV": -1.076, "nearest_neighbours_A": "2 Ag at 2.85, 1 Ag at 2.88, 2 Ag at 2.93, 1 Ag at 2.95, 2 Ag at 2.96", "distance_beyond_the_edge's_row_A": -0.06, "height_over_the_edge's_row_A": 0.09, "most_displaced_atom_of_the_slab": "Ag, by 2.90 Å, with its neighbours 1 Ag at 2.76, 1 Ag at 2.77, 1 Ag at 2.81, 1 Ag at 2.82, 1 Zr at 2.96 Å", "adatom's_Bader_charge_e": 1.34, "adatom's_Hirshfeld_moment_muB": 1.09, "cell's_moment_muB": 1.67, "change_in_the_work_function_eV": -0.02, "atoms_around_the_adatom_A": "Zr 0.00 0.00 0.00; Ag -1.45 -1.00 -2.25; Ag 1.45 -1.00 -2.24; Ag 0.00 -2.84 -0.46; Ag -2.92 0.12 -0.05; Ag 2.93 0.11 -0.04; Ag 1.49 1.87 -1.73; Ag -1.49 1.89 -1.73; Ag 0.00 2.94 0.34; Ag -2.85 -2.71 -0.43; Ag 2.85 -2.71 -0.43; Ag 0.00 0.78 -3.98"}}, "clean_surface": {"work_function_eV": {"r²SCAN+rVV10": 4.22, "PBEsol": 4.33, "RPBE": 3.98}}, "free_atom": {"moment_muB": {"r²SCAN+rVV10": 4.0, "PBEsol": 4.0, "RPBE": 2.0}, "note": "Each is that method's lowest state, while the real atom has 2 unpaired electrons (by ASE's table)."}, "notes_on_the_results": {"doubts": ["The search met a structure in which the atom has gone beneath the surface, or displaced or reacted with its atoms, and which is 0.45 eV lower in r²SCAN+rVV10, 0.52 eV lower in PBEsol and 0.67 eV lower in RPBE. So any barriers are those of a metastable adatom. In r²SCAN+rVV10 that structure is the exchange's end.", "The methods give the adatom unlike spins at its lowest site, with 1.4 μB in r²SCAN+rVV10, 0.0 μB in PBEsol and 1.2 μB in RPBE."]}, "run_times": ["r²SCAN+rVV10 relaxation of a bulk metal in the DFT code (1 atoms): 8 s on 8 vCPUs (AMD EPYC).", "r²SCAN+rVV10 relaxation of a clean slab (80 atoms): 482 s on 16 vCPUs (AMD EPYC).", "search for sites and paths on the learned potential PET-MAD-S v1.6.0 (81 atoms): 400 s on 8 vCPUs (AMD EPYC).", "r²SCAN+rVV10 single points that steer the search in the DFT code, 7 runs (81 atoms): 21 to 43 s each on one H100.", "search for sites and paths on the learned potential PET-OMat-S v1.0.0, corrected to the DFT points so far, 11 runs (81 atoms): 82 to 592 s each on 8 vCPUs (AMD EPYC, Intel Xeon).", "r²SCAN+rVV10 points that settle a minimum, and its search for lower states, in the DFT code, 4 runs (81 atoms): 48 to 68 s each on one H100.", "r²SCAN+rVV10 points that settle a saddle, and its search for lower states, in the DFT code, 4 runs (81 atoms): 53 to 114 s each on one H100.", "r²SCAN+rVV10 single point of a clean slab, with the search for lower states, in the DFT code (80 atoms): 451 s on 16 vCPUs (AMD EPYC).", "r²SCAN+rVV10 states of a free atom in the DFT code (1 atoms): 291 s on 8 vCPUs (AMD EPYC).", "r²SCAN+rVV10 single points for the adatom's vibrations in the DFT code, 6 runs (81 atoms): 55 to 81 s each on one H100.", "PBEsol relaxation of a bulk metal in the DFT code (1 atoms): 8 s on 8 vCPUs (AMD EPYC).", "PBEsol relaxation of a clean slab, 2 runs (80 atoms): 33 to 220 s each on 16 vCPUs (AMD EPYC).", "PBEsol single point of a clean slab, with the search for lower states, in the DFT code (80 atoms): 230 s on 16 vCPUs (AMD EPYC).", "PBEsol states of a free atom in the DFT code (1 atoms): 100 s on 8 vCPUs (AMD EPYC).", "PBEsol points that settle a minimum, and its search for lower states, in the DFT code, 4 runs (81 atoms): 33 to 41 s each on one H100.", "PBEsol points that settle a saddle, and its search for lower states, in the DFT code, 6 runs (81 atoms): 36 to 55 s each on one H100.", "PBEsol single points that steer the search in the DFT code, 2 runs (81 atoms): 16 to 18 s each on one H100.", "RPBE relaxation of a bulk metal in the DFT code (1 atoms): 8 s on 8 vCPUs (AMD EPYC).", "RPBE relaxation of a clean slab, 2 runs (80 atoms): 33 to 305 s each on 16 vCPUs (AMD EPYC).", "RPBE single point of a clean slab, with the search for lower states, in the DFT code (80 atoms): 247 s on 16 vCPUs (AMD EPYC).", "RPBE states of a free atom in the DFT code (1 atoms): 22 s on 8 vCPUs (AMD EPYC).", "RPBE points that settle a minimum, and its search for lower states, in the DFT code, 4 runs (81 atoms): 34 to 51 s each on one H100.", "RPBE points that settle a saddle, and its search for lower states, in the DFT code, 6 runs (81 atoms): 33 to 55 s each on one H100.", "RPBE single points that steer the search in the DFT code, 4 runs (81 atoms): 17 to 23 s each on one H100."]}